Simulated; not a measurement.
{"formula": "K2MnP2S6", "space_group": "P2_1/c", "property": "surface energy and band edges", "of": {"face": "(0 0 1)", "termination": "2 S, with P at 0.88 Å beneath it as cut"}, "method": {"name": "r²SCAN+rVV10 on a slab, with HSE06 for the band edges that are marked so", "program": "dft", "known_error": "Magnets with a gap are untested, and on ten faces of other crystals ionisation energies were on average 0.8 eV too low in r²SCAN and 0.4 eV off in HSE06, and up to 1.7 and 1.1 too low."}, "notes": ["The slab was started in the crystal's magnetic order, and no other was tried at the face.", "The band edges are the crystal's own, and leave out the face's states in the gap.", "The moments are sizes, for each element's outermost atoms, however deep those lie. Each is within a sphere whose radius is about 0.4 of its atom's shortest bond, so a change in that bond at the face changes the value by that alone.", "The cut isn't flat, but goes round some atoms.", "The cut breaks 16.1 K–S (3.19 to 3.90 Å) bonds per nm², for the two new faces together.", "The slab's atoms weren't shaken in DFT, so any distortion that orders the orbitals at the face may have been missed. In our tests with a U on six faces whose ions have a choice of orbitals, shaking lowered two surface energies, by 12 and 23%.", "The slab is bare and stoichiometric. A learned potential (PET-OMat) chose its cut and starting positions, from which r²SCAN+rVV10 relaxed it, with its middle held. A reconstruction may have been missed.", "The remaining notes are on the crystal's structure and ground state.", "Without a U, the gap in r²SCAN+rVV10 of a compound with moments on an open d shell can be several times too narrow.", "r²SCAN+rVV10 can choose the wrong magnetic order, or give one to a crystal that really has none."], "structure": {"cell": {"a": 6.158, "b": 12.076, "c": 8.488, "beta": 122.85}, "sites": [["K", "4e", 0.309, 0.1869, 0.5302], ["Mn", "2a", 0, 0, 0], ["P", "4e", 0.3476, 0.5364, 0.3634], ["S", "4e", 0.0645, 0.0791, 0.7427], ["S", "4e", 0.2145, 0.6701, 0.4305], ["S", "4e", 0.459, 0.0656, 0.263]], "relaxed_in": "r²SCAN+rVV10", "starting_structure": "a calculated one from the Materials Project", "slab": {"atoms": 132, "thickness_A": 21.4, "surface_cell": {"a": 12.32, "b": 12.08, "gamma": 90.0}}}, "values": {"surface_energy_J_per_m2": 0.25, "ionisation_energy_eV": 5.68, "electron_affinity_eV": 3.45, "ionisation_energy_hse06_eV": 6.36, "electron_affinity_hse06_eV": 2.92, "gap_at_face_eV": 1.83, "filled_surface_states_above_valence_top_eV": 0.4, "tensile_surface_stress_averaged_over_directions_N_per_m": 0.0, "outer_atoms_move_out_from_slab_middle_A": {"S": -0.1}, "moment_within_spheres_of_topmost_atoms_μB": {"Mn": 4.33}, "their_moment_within_spheres_in_the_crystal_μB": {"Mn": 4.38}}, "ground_state": {"method": "r²SCAN+rVV10", "program": "dft", "energy_above_hull_meV_per_atom": 0, "magnetic_order": "antiferromagnetic"}, "run_times": {"this_property": ["The learned potential PET-OMat, first guess at the structure, which DFT may not use (44 atoms): 11 s on 4 vCPUs (AMD EPYC).", "The learned potential PET-OMat, screening and relaxations of candidate slabs, 4 runs: from 2.1 min (at most 96 atoms, 1 face) to 17 min (at most 200 atoms, 7 faces) on 16 vCPUs (AMD EPYC), summing to 30 min.", "r²SCAN+rVV10 relaxation in a fixed cell, 6 runs (4 k-points, spin-polarised, cell with vacuum): from 60 s (44 atoms, 7 steps) to 4.8 min (132 atoms, 6 steps) on 16 vCPUs (AMD EPYC), summing to 17 min.", "r²SCAN+rVV10 single point, 12 runs (spin-polarised): from 19 s (44 atoms, 12 k-points) to 5.1 min (132 atoms, 4 k-points, cell with vacuum) on 16 vCPUs, summing to 13 min.", "r²SCAN+rVV10 single point with band energies, 4 runs (spin-polarised): from 15 s (44 atoms, 8 k-points, bands at 1 k-point) to 7.3 min (132 atoms, 4 k-points, bands at 12 k-points, cell with vacuum) on 16 vCPUs (AMD EPYC), summing to 18 min.", "HSE06 single point with band energies (44 atoms, 6 k-points, bands at 2 k-points, spin-polarised): 46 s on 32 vCPUs (AMD EPYC).", "HSE06 single point, 3 runs (spin-polarised, cell with vacuum): from 2.0 min (44 atoms, 4 k-points) to 2.4 min (88 atoms, 1 k-point) on 16 vCPUs (AMD EPYC), summing to 6.7 min.", "Together these used 23 vCPU-hours.", "These runs were for 3 cuts of its faces together."]}}